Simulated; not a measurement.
{"formula": "ZnGa4Al4", "space_group": "I4/mmm", "property": "electric field gradients and quadrupole couplings", "method": {"name": "r²SCAN", "program": "dft", "known_error": "In our tests on 74 crystals, 83 quadrupole couplings of various elements lay typically 10% from the measured ones, and within 25% four times in five, though small ones can be far off."}, "notes": ["The gradients are for atoms at rest. Vzz is the tensor's principal value of largest size. A coupling is the size of eQVzz/h, for the isotope's tabulated quadrupole moment Q (Stone, IAEA, INDC(NDS)-0833, 2021)."], "caution": "Some of these results are doubtful; see the notes after them.", "structure": {"cell": {"a": 8.637, "c": 3.942}, "sites": [["Zn", "2a", 0, 0, 0], ["Ga", "8h", 0.3348, 0.3348, 0], ["Al", "8i", 0.334, 0, 0]], "relaxed_in": "r²SCAN", "starting_structure": "a calculated one from the Alexandria database"}, "values": {"sites": {"Zn": {"Vzz_1e21_V_per_m2": 0.8, "asymmetry": 0.0, "isotope": "67Zn", "quadrupole_coupling_size_MHz": 2.36, "highest_NQR_line_MHz": 0.707}, "Ga": {"Vzz_1e21_V_per_m2": 1.83, "asymmetry": 0.34, "isotope": "69Ga", "quadrupole_coupling_size_MHz": 7.56, "highest_NQR_line_MHz": 3.85}, "Al": {"Vzz_1e21_V_per_m2": 0.34, "asymmetry": 0.83, "Vzz_axis": "at right angles to c (towards a neighbouring Ga)", "isotope": "27Al", "quadrupole_coupling_size_MHz": 1.2, "highest_NQR_line_MHz": 0.326}}}, "ground_state": {"method": "r²SCAN", "program": "dft", "energy_above_hull_meV_per_atom": 96, "magnetic_order": "none"}, "notes_on_the_results": {"notes": ["By Löwdin's projections, Al's p orbital along the axis of Vzz holds 0.62 electrons, and the two across it 0.67 each on average. These counts move charge from anions to cations, so they compare only between sites with like neighbours, and to about 0.03 electron. In our tests an imbalance of under 0.2 electron followed the gradient poorly.", "At Zn and Ga, a coarser mesh of k-points may change the gradient by up to a quarter, or by 0.04 × 10²¹ V/m² where it is small.", "Where the asymmetry is near 1, Vzz's sign and axis say little."]}, "run_times": {"this_property": ["r²SCAN single point with electric field gradients (9 atoms, 3,000 k-points): 11 s on 16 vCPUs (AMD EPYC).", "r²SCAN single point with electric field gradients (9 atoms, 1,296 k-points): 18 s on 4 vCPUs (AMD EPYC).", "r²SCAN single point (9 atoms, 648 k-points): 15 s on 4 vCPUs (AMD EPYC).", "Together these used 5.1 vCPU-minutes."]}}